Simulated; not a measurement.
{"formula": "Ca4YMg5", "space_group": "P4/mmm", "property": "magnetic moments under pressure", "method": {"name": "r²SCAN, from cells of slightly less and more volume with the shape and atoms relaxed, at 0 K", "program": "dft", "known_error": "In our tests of r²SCAN on three strongly magnetic metals, the net moment's fall with pressure was within 12% of the measured one in two of them, but three times too small in YFe₂, and in 29 crystals whose d ln m/d ln V was 1 or more, another meta-GGA found no magnetic order in half, and typically differed by a factor of two in the rest."}, "caution": "The crystal's structure or ground state is in some doubt; see the notes after the results.", "structure": {"cell": {"a": 3.908, "c": 20.017}, "sites": [["Ca", "2g", 0, 0, 0.194], ["Ca", "2g", 0, 0, 0.3982], ["Y", "1a", 0, 0, 0], ["Mg", "1d", 0.5, 0.5, 0.5], ["Mg", "2h", 0.5, 0.5, 0.0916], ["Mg", "2h", 0.5, 0.5, 0.2968]], "relaxed_in": "r²SCAN", "starting_structure": "a calculated one from the Alexandria database"}, "values": {"log_moment_slope_with_log_volume": -0.07, "hydrostatic_bulk_modulus_GPa": 29.1}, "ground_state": {"method": "r²SCAN", "program": "dft", "energy_above_hull_meV_per_atom": 17, "magnetic_order": "ferromagnetic", "kind_of_order_is_decided_in_this_method": false}, "notes_on_the_results": {"notes": ["With 2% less and more volume (steps of 0.02 in ln V), and the shape and atoms relaxed, in the same magnetic order, the pressure changes by +0.60 and −0.56 GPa, which is a bulk modulus of 29.1 GPa. Each 1% of volume changes a by 0.32% and c by 0.36%.", "The integral of the spin density's size, which is 0.06 μB per atom, changes by +0.17% when squeezed and by −0.13% when stretched, so d ln m/d ln V is −0.07. The net moment changes by +0.007 and −0.008 μB per formula unit.", "The remaining notes are on the crystal's structure and ground state.", "The magnetic order is undecided, since the lowest states are too close to rank with confidence. DFT often gives a metal weak moments that the real one lacks, so this one's may not be real."]}, "run_times": {"this_property": ["r²SCAN relaxation in a fixed cell, 5 runs (10 atoms, 324 k-points, spin-polarised): from 12 s (1 step) to 33 s (3 steps) on 16 vCPUs (AMD EPYC), summing to 1.9 min."]}}